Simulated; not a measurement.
{"formula": "HoMo3B7", "space_group": "Pnma", "property": "orbital make-up of the electronic states", "method": {"name": "r²SCAN, with Löwdin's projections of the states", "program": "our DFT code", "known_error": "In our tests on 61 crystals, our DFT code and VASP agreed within 0.05 eV on a centre and 1 point on a share nine times in ten, but another choice of orbitals often changes a share by 10 to 60% of itself, and typically moves a centre by 0.1 eV, or by 0.3 for an early metal's d and 0.7 for a metal's p."}, "notes": ["Our DFT code projects the states on free atoms' orbitals, made orthogonal by Löwdin's method, and our own script averages over energy, so counts and shares are approximate.", "A shell's centre is the mean energy of the middle 80% of its filled states, over all its element's atoms, and its marks are the means around their 10% and 90% points. Its count includes its share of the bonds, so a formally empty shell has one too.", "Energies are from the Fermi level, and states are counted down to −17 eV. A shell may have gaps between its marks, so its centre is a mean and needn't be a level. Weight in a distant band can pull a mark far out, and the centre too.", "Densities of states are of both spins, and are converged to about 5%, except beside narrow peaks and in dips. Those at the Fermi level are averaged over about 0.1 eV, so beside a steep edge they take in its tail.", "The rest of the states lies in shells that aren't named, such as most elements' outer s, or in no orbital, as between the atoms. Most metals' empty p shells aren't projected on, so their neighbours' counts and shares take in part of that weight.", "The d shell of Ho is wide enough to take in part of the neighbours' states, so its weight in the filled states and at the Fermi level can be too high.", "The remaining notes are on the crystal's structure and ground state.", "Ho is calculated as trivalent, with its 4f electrons held in the core, so their moment and levels are left out. Its PAW file is pslibrary's, regenerated with an added f projector that was set by agreement with VASP."], "structure": {"cell": {"a": 11, "b": 3.092, "c": 12.825}, "sites": [["Ho", "4c", 0.0513, 0.25, 0.1918], ["Mo", "4c", 0.118, 0.25, 0.4732], ["Mo", "4c", 0.1598, 0.25, 0.9359], ["Mo", "4c", 0.1842, 0.25, 0.7018], ["B", "4c", 0.251, 0.25, 0.3265], ["B", "4c", 0.2694, 0.25, 0.0817], ["B", "4c", 0.3141, 0.25, 0.567], ["B", "4c", 0.334, 0.25, 0.8328], ["B", "4c", 0.4322, 0.25, 0.1157], ["B", "4c", 0.4625, 0.25, 0.5183], ["B", "4c", 0.4893, 0.25, 0.8626]], "relaxed_in": "r²SCAN", "starting_structure": "a measured one from the Crystallography Open Database"}, "values": {"filled_shells": {"Ho 5d": {"electrons_per_atom": 2.1, "centre_eV": -3.75, "lower_mark_eV": -9.9, "upper_mark_eV": -0.9}, "Mo 4d": {"electrons_per_atom": 5.1, "centre_eV": -3.83, "lower_mark_eV": -8.6, "upper_mark_eV": -0.8}, "B 2p": {"electrons_per_atom": 2.4, "centre_eV": -5.51, "lower_mark_eV": -10.1, "upper_mark_eV": -2.3}}, "states_at_the_fermi_level_per_eV_per_atom": 0.24, "mean_states_per_eV_per_atom_in_ranges_from_the_fermi_level": {"−1.5 to 0 eV": 0.28, "−0.3 to 0 eV": 0.2, "0 to 0.3 eV": 0.25, "0 to 1.5 eV": 0.32}, "shares_at_the_fermi_level_percent": {"Mo 4d": 66, "B 2p": 23, "Ho 5d": 7, "the rest": 4}, "states_at_the_fermi_level_per_eV_per_atom_of_its_element": {"Ho 5d": 0.18, "Mo 4d": 0.57, "B 2p": 0.085}}, "ground_state": {"method": "r²SCAN", "program": "our DFT code", "energy_above_hull_meV_per_atom": 0, "magnetic_order_without_4f_moments": "none"}, "notes_on_the_results": {"notes": ["Within 1.5 eV of the Fermi level the density of states, per eV and atom and averaged over about 0.1 eV, is highest (0.50) at the upper end of that range. Within 1.5 eV of the Fermi level it is lowest (0.19) at −0.20 eV."]}, "run_times": {"this_property": ["Our DFT code, r²SCAN single point with density of states (44 atoms, 132 k-points, 630-point k-mesh for the density of states): 2.0 min on 16 vCPUs (AMD EPYC)."]}}